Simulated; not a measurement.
{"formula": "V2O3", "space_group": "P1", "property": "altermagnetism and spin splitting", "method": {"name": "r²SCAN+U (U = 1 eV on V)", "program": "dft", "known_error": "Its classing of a given order agreed with a second analysis for all 137 antiferromagnets in our tests, so it is as sure as the calculated order and structure."}, "notes": ["In the calculated order, spins are opposed in all of the V3–V4 pairs at 2.81 Å and in all of the V1–V2 pairs at 2.81 Å. An element's sites are numbered as they come in the structure. The real crystal's pattern can be another.", "The remaining notes are on the crystal's structure and ground state.", "In our tests on oxides, the gap in r²SCAN with a U missed measured ones by 0.5 eV on average, and was about as often too wide as too narrow.", "r²SCAN+U can choose the wrong magnetic order, or give one to a crystal that really has none."], "caution": "The crystal's structure or ground state is in some doubt; see the notes after the results.", "structure": {"cell": {"a": 3.033, "b": 6.519, "c": 7.662, "alpha": 79.9, "beta": 89.86, "gamma": 76.57}, "sites": [["V", "1a", 0, 0, 0], ["V", "1a", 0.056, 0.8999, 0.6571], ["V", "1a", 0.3322, 0.3486, 0.6134], ["V", "1a", 0.377, 0.2486, 0.2712], ["V", "1a", 0.6352, 0.6873, 0.3154], ["V", "1a", 0.6982, 0.5614, 0.9532], ["O", "1a", 0.1529, 0.7013, 0.4759], ["O", "1a", 0.1603, 0.6262, 0.1341], ["O", "1a", 0.2273, 0.55, 0.7924], ["O", "1a", 0.4767, 0.0561, 0.5143], ["O", "1a", 0.5083, 0.9728, 0.1756], ["O", "1a", 0.568, 0.8711, 0.8594], ["O", "1a", 0.8156, 0.378, 0.4119], ["O", "1a", 0.8587, 0.2773, 0.0956], ["O", "1a", 0.9097, 0.1935, 0.7572]], "relaxed_in": "r²SCAN+U (U = 1 eV on V)", "starting_structure": "a calculated one from the Materials Project"}, "values": {"is_altermagnet": false, "largest_spin_moment_within_a_sphere_μB": 1.53}, "measured": ["Measured on V2O3 (phase not stated): ordered moment 1.2 μB (for V, antiferromagnetic insulating phase).", "Measured on V2O3 (monoclinic): ordered moment 1.2 μB (for V, low-temperature phase)."], "ground_state": {"method": "r²SCAN+U", "program": "dft", "energy_above_hull_meV_per_atom": 65, "magnetic_order": "antiferromagnetic"}, "notes_on_the_results": {"notes": ["It isn't an altermagnet, since a translation takes one spin's atoms to the other's, which makes the two spins' bands the same at every k-point. None of the orders that were searched is one.", "The remaining notes are on the crystal's structure and ground state.", "The crystal's structure is within 0.1 Å of space group C2.", "The crystal lies 65 meV per atom above another structure of this formula, a measured one (COD 1532125) in space group C2/c."]}}